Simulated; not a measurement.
{"formula": "SrAs", "space_group": "P-62m", "property": "effective masses", "method": {"name": "r²SCAN+rVV10 without spin–orbit coupling or phonons, as the bare bands' conductivity masses, averaged over each edge's carriers at 300 K", "program": "The DFT code and BoltzTraP2 26.3.1"}, "notes": ["A carrier's mass is the harmonic mean over directions.", "The distance to the next band is the least at one k-point, among the states within 0.1 eV of the edge.", "Spin–orbit coupling splits a degenerate valence top, and can make the holes' density-of-states mass lighter."], "caution": "Some of these results are doubtful; see the notes after them.", "structure": {"cell": {"a": 8.27, "c": 6.186}, "sites": [["Sr", "3f", 0.3117, 0, 0], ["Sr", "3g", 0.6461, 0, 0.5], ["As", "2e", 0, 0, 0.2979], ["As", "4h", "1/3", "2/3", 0.2076]], "relaxed_in": "r²SCAN+rVV10", "starting_structure": "a calculated one from the Materials Project"}, "values": {"electron_mass_mₑ": 0.23, "electron_masses_by_direction_mₑ": {"in the ab plane": 1.1, "along c": 0.088}, "electron_density_of_states_mass_mₑ": 0.45, "effective_density_of_conduction_states_at_300_K_per_cm3": 7.5e+18, "conduction_bottom_at": "A", "distance_to_the_next_conduction_band_eV": 0.39, "hole_mass_mₑ": 0.64, "hole_masses_by_direction_mₑ": {"in the ab plane": 0.81, "along c": 0.45}, "hole_density_of_states_mass_mₑ": 1.0, "effective_density_of_valence_states_at_300_K_per_cm3": 2.5e+19, "valence_top_at": "Γ", "distance_to_the_next_valence_band_eV": 0.0}, "ground_state": {"method": "r²SCAN+rVV10", "program": "dft", "energy_above_hull_meV_per_atom": 0, "magnetic_order": "none"}, "notes_on_the_results": {"notes": ["Two bands meet at the valence top.", "The gap of these bands, 0.32 eV, is well under HSE06's with spin–orbit coupling, 0.58, so a light band's mass is probably too light.", "The remaining notes are on the crystal's structure and ground state.", "In r²SCAN+rVV10, a gap as narrow as this crystal's is often half the real one, or less."], "on_the_method": {"known_error": "These bands' gap is far from HSE06's, which our tests don't cover, and a light band's mass can then be off by a factor of two or more."}}, "run_times": {"this_property": ["r²SCAN+rVV10 single point with band energies (12 atoms, 80 k-points, bands at 20 k-points): 59 s on 4 vCPUs (AMD EPYC).", "r²SCAN+rVV10 single point with band energies, 5 runs (12 atoms, 80 k-points): from 23 s (bands at 102 k-points) to 1.8 min (bands at 320 k-points) on 16 vCPUs (AMD EPYC), summing to 6.0 min.", "BoltzTraP2, band interpolation and Boltzmann transport (12 atoms, 4 bands, 471 irreducible k-points): 9 s on 4 vCPUs (Intel Xeon).", "Together these used 1.7 vCPU-hours."]}}